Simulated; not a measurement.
{"formula": "La5Bi3", "space_group": "P6_3/mcm", "property": "barrier to an atom's migration", "of": {"atom": "La", "mechanism": "vacancy", "path": "the easiest that leads in all three directions"}, "method": {"name": "r²SCAN+rVV10 in a supercell, on paths from nudged elastic bands in the learned potential PET-OMat", "program": "The DFT code, with UPET 0.3.1 and ASE 3.30 for the paths", "known_error": ""}, "notes": ["The barrier is the least energy, above the lowest form of one isolated vacancy, at which the hops that were found join into one network in three directions. The energy to make the vacancy, its binding to other defects, and zero-point motion are left out.", "The supercell has 48 atoms and repeats every 11.8 Å, with the crystal's lattice held. The vacancy is neutral, since the crystal is a metal.", "The potential's own figures and the size corrections come from structures that the learned potential PET-OMat relaxed and DFT didn't. The potential was trained on PBE.", "Only hops between La's own sites were tried, though in an alloy a path through another element's may be lower.", "Each energy has its own size correction, for the strain between the defect and its periodic copies, which the potential finds in a cell of 288 atoms.", "PET-OMat takes no spins as input, and learned mostly from parallel ones.", "An element's sites are numbered in the order in which the structure lists them.", "The search follows a limited number of forms and hops, and can miss a lower path.", "Fixed settings of the search for hops, unless a run says otherwise: BFGS relaxes the defect's forms to 0.015 eV/Å or for 150 steps, whichever comes first. Each hop is first relaxed halfway along, in up to 5 of the roomiest ways past the atoms in between. Only hops that may bear on a barrier, and a few more, get a band, by one of those ways. Another way gets one only if its middle lies below that band's top, so a lower way can be missed. A band starts with 5 to 9 images between its ends, and has springs of 1 eV/Å² and the improved tangent. FIRE moves it to 0.3 eV/Å or for 25 steps, and then, with its top image climbing and looser limits for the others, to 0.04 eV/Å or for 80 steps. A band that passes a resting place is split there. A top image that hasn't settled is then moved on its own, by BFGS. A hop is given up if its ends relax to other places, if over 0.12 eV/Å is left on its top image, or if an atom jumps over 2.2 Å between images. In a larger cell BFGS relaxes each form and saddle to 0.01 eV/Å or for 110 steps, with a saddle kept from moving along its unstable mode, or along its band if none is found. It counts as lost there if its fastest atom's distance to one of its 4 nearest neighbours changes by over 0.3 Å. Any band still running 120 minutes into the search is stopped, and so is any relaxation at 180 minutes.", "Fixed settings of the denser bands in PET-OMat: up to 12 hops that still have no saddle, and may decide the easiest path or the barrier that was asked for, get such bands from two starts, and keep the lower. Those have 7 to 35 images between their ends, whatever number the run has set, and springs of 5 eV/Å². FIRE moves them whole for up to 250 steps, and only then do their top images climb, by BFGS. They are given up 220 minutes into the search, and in this potential the search's other two limits on time are 180 minutes longer than usual.", "Fixed settings of DFT's correction of a hop: it takes up to 10 quasi-Newton steps, which start from the potential's force constants and move no atom over 0.2 Å. They end once the next is predicted to change the energy by under 0.02 eV, or 0.06 after the last that is allowed, and that change is added. A saddle whose first forces reach 0.15 eV/Å (rms) is also tested by a step off it, if any step is left.", "The values leave out spin–orbit coupling."], "caution": "The crystal's structure or ground state is in some doubt; see the notes after the results.", "values": {"barrier_in_all_three_directions_eV": 2.06, "hops_calculated_in_DFT": [{"between": "La1 and La2", "length_Å": 4.05, "saddle_above_the_lowest_form_eV": 2.06}], "neighbours_of_the_moving_atom": {"at_the_limiting_saddle": "3 Bi at 3.07 to 3.12 Å and 2 La at 3.28 to 3.55 Å", "nearest_other_atom_there": "La at 4.32 Å", "nearest_Bi_there_had_they_not_moved": "2.72 to 2.86 Å", "nearest_Bi_when_it_is_on_its_lattice_site": "5 at 3.28 to 3.59 Å"}, "size_correction_in_the_barrier_eV": -0.11, "by_the_learned_potential_alone": {"barrier_in_all_three_directions_eV": 1.8, "energies_along_the_limiting_hop_without_size_correction_eV": [0.0, 0.23, 0.85, 1.53, 1.91, 1.74, 1.22, 0.6, 0.32], "limiting_hop_bows_by_Å": 0.2}}, "structure": {"cell": {"a": 9.688, "c": 6.7}, "sites": [["La", "4d", "1/3", "2/3", 0], ["La", "6g", 0.2522, 0, 0.25], ["Bi", "6g", 0.6156, 0, 0.25]], "relaxed_in": "r²SCAN+rVV10", "starting_structure": "a calculated one from the Materials Project"}, "ground_state": {"method": "r²SCAN+rVV10", "program": "dft", "energy_above_hull_meV_per_atom": 12, "magnetic_order": "ferromagnetic", "kind_of_order_is_decided_in_this_method": false}, "notes_on_the_results": {"notes": ["As the potential relaxes it, without DFT, the vacancy is lowest at La1. It is 0.32 eV higher at La2.", "The supercell's net moment is 6.7 μB with the vacancy at rest, and 7.9 at the saddle. Each was started from one pattern of spins, and other states of the spins or orbitals, which weren't searched, could shift the barrier.", "On the potential's vacancy and saddle, r²SCAN+rVV10 found forces of 0.07 eV/Å (rms). Relaxing them in r²SCAN+rVV10 moved atoms by up to 0.13 Å. That took 1 step for the vacancy and 2 steps for the saddle.", "Of 6 candidate hops, the potential has a finished band for 4. With no correction for the cell's size, it has the limiting hop's top at 1.91 eV. The lowest hops that this calculation left to the potential are one from La1 to La1, of 3.35 Å along c, with its top at 0.98 eV; one from La2 to La2, of 4.23 Å along ⟨1 −1 0⟩, at 1.19 eV; one from La2 to La2, of 4.15 Å along ⟨102⟩, at 1.47 eV. Those with no finished band include one from La1 to La1, of 5.59 Å along ⟨1 −1 0⟩, whose roughly relaxed middle lies at 3.51 eV.", "The easiest path, which crosses the crystal along c, takes 0.97 eV, by a calculation that rests partly on structures which only the potential relaxed.", "In the supercell the potential has 0.98 eV for the saddle that limits its own easiest path, and on the same structures, with no atom moved, a second potential, MACE-MPA-0, has 0.92 eV.", "The remaining notes are on the crystal's structure and ground state.", "Learned potentials relaxed some other structures of this formula and put them higher, and DFT didn't calculate them, so one may still be lower.", "The magnetic order is undecided, since the lowest states are too close to rank with confidence. DFT often gives a metal weak moments that the real one lacks, so this one's may not be real."]}, "run_times": {"this_property": ["The learned potential PET-OMat, relaxations and nudged elastic bands for a vacancy's hops, then single points of the smaller cell in MACE-MPA-0 (47 atoms, at least 4 paths, minima and saddles relaxed again with 287 atoms): 73 s on 16 vCPUs (AMD EPYC).", "The learned potential PET-OMat, finite-difference Hessian to precondition DFT's steps, 2 runs (47 atoms): 20 to 23 s each on 4 vCPUs.", "r²SCAN+rVV10 single point, 5 runs (47 atoms, 32 k-points, spin-polarised): 3.5 to 19 min each on 16 vCPUs (AMD EPYC), summing to 55 min.", "Together these used 15 vCPU-hours."]}}